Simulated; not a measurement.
{"formula": "La2Te5", "space_group": "Cmcm", "property": "one free layer's structure and bands, and the energy to peel it off the crystal", "method": {"name": "r²SCAN+rVV10", "program": "dft", "known_error": "In our tests its exfoliation energies lay within the wide scatter of measurements for three crystals and 35% under the one measurement for a fourth, and of gapless layers only graphene has been compared, whose work function it put 0.3 eV too low."}, "notes": ["The layer's values leave out spin–orbit coupling.", "The shortest contact between the crystal's layers is Te–Te.", "The layer was relaxed with about 14 Å of vacuum between its images, keeping its symmetry, and wasn't tested for distortions or unstable vibrations. Its cell is converged to about 0.3% by its stress, with any steps made between relaxations in fixed cells.", "The space group and the ground state are the bulk crystal's, as are the sizes of the errors in the later notes, though their warnings about the method hold for the layer too."], "values": {"exfoliation_energy_meV_per_Å2": 21.9, "exfoliation_energy_meV_per_atom": 31, "layer_band_gap_eV": 0.0, "layer_states_at_fermi_level_per_eV_per_atom": 0.17, "layer_work_function_eV": 5.2, "layer_magnetic_order": "none", "layer_thickness_between_outermost_nuclei_Å": 18.83, "layer_strain_when_freed_percent": {"least": -0.2, "greatest": 0.2}, "layer_spacing_in_the_crystal_Å": 22.55, "shortest_contact_between_layers_Å": 4.34}, "structure": {"free_layer": {"layer_group_in_its_standard_setting": "p4/nmm", "cell": {"a": 4.465, "b": 4.465, "gamma": 90.0}, "columns": ["element", "x", "y", "height_Å"], "atoms": [["La", 0.5, 0.5, -6.843], ["La", 0.0, 0.0, -2.603], ["La", 0.5, 0.5, 2.603], ["La", 0.0, 0.0, 6.843], ["Te", 0.0, 0.5, -9.415], ["Te", 0.5, 0.0, -9.415], ["Te", 0.0, 0.0, -5.895], ["Te", 0.5, 0.5, -3.449], ["Te", 0.0, 0.5, 0.0], ["Te", 0.5, 0.0, 0.0], ["Te", 0.0, 0.0, 3.449], ["Te", 0.5, 0.5, 5.895], ["Te", 0.0, 0.5, 9.415], ["Te", 0.5, 0.0, 9.415]], "relaxed_in": "r²SCAN+rVV10"}, "bulk_crystal": {"cell": {"a": 4.455, "b": 45.091, "c": 4.476}, "sites": [["La", "4c", 0, 0.0979, 0.25], ["La", "4c", 0, 0.3081, 0.25], ["Te", "4c", 0, 0.1734, 0.25], ["Te", "4c", 0, 0.3809, 0.25], ["Te", "4c", 0, 0.5413, 0.25], ["Te", "4c", 0, 0.7501, 0.25], ["Te", "4c", 0, 0.9588, 0.25]], "relaxed_in": "r²SCAN+rVV10", "starting_structure": "a calculated one from the Materials Project"}}, "ground_state": {"method": "r²SCAN+rVV10", "program": "dft", "energy_above_hull_meV_per_atom": 0, "magnetic_order": "none"}, "run_times": {"this_property": ["r²SCAN+rVV10 single point, 7 runs (14 atoms): from 14 s (169 k-points, cell with vacuum) to 56 s (169 k-points, spin-polarised, cell with vacuum) on 16 vCPUs, summing to 3.9 min.", "r²SCAN+rVV10 relaxation in a fixed cell (14 atoms, 169 k-points, cell with vacuum, 5 steps): 17 s on 16 vCPUs (AMD EPYC).", "r²SCAN+rVV10 single point with band energies (14 atoms, 169 k-points, bands at 69 k-points, cell with vacuum): 19 s on 16 vCPUs (AMD EPYC).", "Together these used 72 vCPU-minutes."]}}